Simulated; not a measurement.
{"formula": "CsRbHfO3", "space_group": "C2/c", "property": "effective masses", "method": {"name": "r²SCAN without spin–orbit coupling or phonons, as the bare bands' conductivity masses, averaged over each edge's carriers at 300 K", "program": "The DFT code and BoltzTraP2 26.3.1", "known_error": "We have no test on bands as narrow as its holes', whose masses depend strongly on the functional, and whose real carriers often hop as small polarons, while in our tests the electrons' masses of 12 semiconductors were 8% off HSE06's."}, "notes": ["A carrier's mass is the harmonic mean over directions.", "The distance to the next band is the least at one k-point, among the states within 0.1 eV of the edge.", "Values are capped at 50 mₑ. A heavier mass is only rough, and the interpolation's noise can make it far too light.", "The remaining notes are on the crystal's structure and ground state.", "The gap in r²SCAN is typically 20 to 30% too narrow, by our tests."], "caution": "The crystal's structure or ground state is in some doubt; see the notes after the results.", "structure": {"cell": {"a": 6.67, "b": 12.977, "c": 5.917, "beta": 95.64}, "sites": [["Cs", "4e", 0, 0.2511, 0.25], ["Rb", "4e", 0, 0.5873, 0.25], ["Hf", "4e", 0, 0.9515, 0.25], ["O", "4e", 0, 0.8035, 0.25], ["O", "8f", 0.1941, 0.0175, 0.4985]], "relaxed_in": "r²SCAN", "starting_structure": "a calculated one from the Alexandria database"}, "values": {"electron_mass_mₑ": 0.44, "electron_masses_by_direction_mₑ": {"along b": 0.39, "at 16° from a": 0.46, "at 16° from the normal to the ab plane": 0.48}, "electron_density_of_states_mass_mₑ": 0.44, "effective_density_of_conduction_states_at_300_K_per_cm3": 7.2e+18, "conduction_bottom_at": "Γ", "distance_to_the_next_conduction_band_eV": 1.17, "hole_mass_mₑ": 3.2, "hole_masses_by_direction_mₑ": {"at 12° from c": 1.2, "at 12° from the normal to the bc plane": 7.2, "along b": "over 50"}, "hole_density_of_states_mass_mₑ": 5.3, "effective_density_of_valence_states_at_300_K_per_cm3": 3.1e+20, "valence_top_at": "Γ", "distance_to_the_next_valence_band_eV": 0.06}, "ground_state": {"method": "r²SCAN", "program": "dft", "energy_above_hull_meV_per_atom": 19, "magnetic_order": "none"}, "notes_on_the_results": {"notes": ["Holes, whose edge lies at Γ: 1.25 mₑ at 12° from c, 7.23 at 12° from the normal to the bc plane and 100 along b, with a harmonic mean of 3.16. Their density-of-states mass, with all bands and valleys, is 5.31 mₑ. At the edge's own wavevector, the next band lies 0.15 eV lower. Among the states within 0.1 eV of the edge, that vertical distance falls to about 0.06 eV.", "The remaining notes are on the crystal's structure and ground state.", "The crystal lies 19 meV per atom above another structure of this formula, one from our own calculations in space group P2_1/m."]}, "run_times": {"this_property": ["r²SCAN single point with band energies, 5 runs (12 atoms, 45 k-points): from 8 s (bands at 320 k-points) to 16 s (bands at 270 k-points) on 16 vCPUs, summing to 63 s.", "BoltzTraP2, band interpolation and Boltzmann transport (12 atoms, 7 bands, 545 irreducible k-points): 9 s on 4 vCPUs (AMD EPYC).", "Together these used 17 vCPU-minutes."]}}